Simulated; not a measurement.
{"formula": "MgP4", "space_group": "P2_1/c", "property": "point defect", "of": {"defect": "N on P's site", "site": ["P", "4e", 0.2536, 0.206, 0.7536]}, "method": {"name": "HSE06 supercell at one k-point, with the atoms held where r²SCAN left them after a search in PBEsol, and corrected for its size", "program": "VASP 6.6.1, with our DFT code for the band gap and the permittivities, and pydefect 0.10.1 for the correction"}, "notes": ["VASP then ran HSE06 on one of the defect's structures and on the perfect cell, with the atoms held. Those are the states that were stable in r²SCAN or might become so, and the hybrid hasn't tested any other charge. The valence-band top is the perfect cell's highest level, moved by r²SCAN's step from its k-point to the true top, and the gap of 1.2 eV is HSE06's by our DFT code.", "An electron that might trap itself beside it wasn't sought. Only the nearest neighbours are listed, so longer bonds may be left out."], "structure": {"cell": {"a": 5.176, "b": 5.104, "c": 7.56, "beta": 98.76}, "sites": [["Mg", "2a", 0, 0, 0], ["P", "4e", 0.2536, 0.206, 0.7536], ["P", "4e", 0.3975, 0.6086, 0.0994]], "relaxed_in": "r²SCAN", "starting_structure": "a measured one from the Crystallography Open Database"}, "values": {"host_band_gap_eV": 1.2, "stable_charges": [0], "transition_levels": []}, "ground_state": {"method": "r²SCAN", "program": "our DFT code", "energy_above_hull_meV_per_atom": 0, "magnetic_order": "none"}, "notes_on_the_results": {"notes": ["Charges from +2 to −2 were calculated, in a supercell of 50 atoms whose images lie 9.8 Å apart. There, at one mean-value k-point, away from Γ, VASP relaxed 17 defect structures with PBEsol, and then, with r²SCAN, the best at each charge that the defect held. A relaxation stops, often at its first step in the second functional, once it is predicted to gain under 4 meV more in the first or 8 meV in the second, and that gain is counted. One that runs out of steps may have up to 50 meV left. The size correction (after Kumagai and Oba) uses a static permittivity of 10.6 to 13.1 by axis. Of two sites it is on the one that is lowest at a charge of 0, by 0.87 eV in PBEsol. Its other charges were started only there, and on another site its levels may differ.", "The defect is neutral at every Fermi level, with no level found in the gap. No positive state was found to be stable in the gap. No negative state was found to be stable in the gap.", "Counting from the valence-band top, the study from r²SCAN's energies, in the same gap, has no level in the gap.", "At a charge of 0, it has 2 P at 1.75 Å and 2 Mg at 2.39 to 2.53 Å, where P had 2 P at 2.18 Å and 2 Mg at 2.62 to 2.65 Å, and lies 0.3 Å off the site.", "The remaining notes are on the crystal's structure and ground state.", "At its size, the gap in r²SCAN is typically 20 to 40% too narrow, by our tests, and can be under half the real one."], "on_the_method": {"known_error": "This sort of defect wasn't checked systematically, but donors' levels deeper than 0.1 eV were 0.3 eV from measured ones on average, and anion vacancies' 0.5 eV."}}, "run_times": {"this_property": ["Our DFT code, r²SCAN single point (10 atoms, 48 k-points): 5 s on 4 vCPUs (Intel Xeon 6975P-C).", "Our DFT code, HSE06 single point with band energies (10 atoms, 90 k-points, bands at 1 k-point): 37 s on 16 vCPUs (Intel Xeon).", "Our DFT code, r²SCAN single point with band energies (10 atoms, 96 k-points, bands at 4 k-points): 9 s on 4 vCPUs (Intel Xeon).", "Our DFT code, r²SCAN DFPT Γ-point phonons, permittivity and Born charges with their ground state (10 atoms, 120 k-points, further k-points of its own for the field's response): 48 s on 16 vCPUs (AMD EPYC).", "pydefect, finite-size charge corrections, 14 runs: 2 to 3 s each on 4 vCPUs (AMD EPYC), summing to 34 s.", "Its runs, timed or not, include those on the perfect crystal, and the semilocal search for the defect's structures."]}}